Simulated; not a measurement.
{"material": "amorphous SiO₂/largely crystalline HfO₂ with an oxide layer of 75% Ga and 25% Nb", "family": "dipole layers between amorphous silica and largely crystalline hafnia", "design": {"dopant": "Nb", "codopant": "Ga", "share": 75}, "added_cations_1e14_per_cm2": {"Ga": 5.44, "Nb": 1.81}, "method": "Learned potentials made this structure. NEP89 quenched the two films, and PET-MAD relaxed them, and then, with every mass set to 25 u, melted the middle of the stack at 5000 K, held it at 3200 K for 4.5 ps, cooled it to 1400 K in 9 ps and then to 100 K, and relaxed it. r²SCAN at 500 eV (PAW, Γ point, dipole correction) then relaxed it for up to 12 steps, towards 0.12 eV/Å. Atoms tagged 0 stayed where the potentials put them, and those tagged 2 moved as one body. The undoped stacks' and crystalline oxides' values were calculated beforehand in the DFT code, with the same PAW files. A threshold shift is the vacuum step of a blank, which is the same stack with a layer of HfO₂, less this stack's.", "check_against_measurements": "This method missed its check: for six elements, differences between mean shifts were 0.32 V off, where 0.25 was allowed and predicting no change gives 0.44. That supports a large change's direction, and not its size. The other quantities are unchecked. No measured shift was compared for Ga. No measured shift was compared for Nb.", "limits": "There is no silicon channel, gate metal or fixed charge, and the layer was put at the interface by hand. The potentials have no explicit long-range electrostatics. PET-MAD's energies favour large dipoles more than r²SCAN's do, so it probably exaggerates differences between layers. The slab's free faces can set its gap. The melt's height is fixed by an assumed volume for each oxide, which the added thickness mostly repeats.", "note": "This is one small glass. Its step scatters from glass to glass by 0.6 to 1.2 V, depending on the layer, so only the mean of many is a prediction. A state's shares are as the DFT code divides it among the atoms, and another division would give other shares.", "zero_of_the_shifts": "The blank only adds HfO₂ to HfO₂, which should shift nothing, yet its vacuum step lies 0.26 ± 0.05 V from that of the stack with no layer, for an unknown cause. So the zero of these shifts is unsure by about that much, and those from the blank were mostly more negative than the measured ones.", "threshold_shift_of_all_cells_V": {"mean": 0.107, "standard_error": 0.062, "cells": 126, "mean_from_the_stack_with_no_layer": 0.369}, "r2SCAN": {"vacuum_step_hafnia_less_silica_eV": -1.853, "slab_gap_eV": 3.79, "highest_filled_state_shares": {"Si": 0.0, "O": 0.95, "Hf": 0.01, "Ga": 0.03, "Nb": 0.01}, "lowest_empty_state_shares": {"Si": 0.01, "O": 0.34, "Hf": 0.04, "Ga": 0.05, "Nb": 0.56}, "threshold_shift_V": 0.227, "largest_force_left_eV_per_angstrom": 0.099, "dopants": {"Ga": {"effective_coordination_number": 3.9, "oxygen_bond_angstrom": 1.85, "share_of_its_oxygens_on_Si": 0.35, "share_of_its_oxygens_on_Hf": 0.4}, "Nb": {"effective_coordination_number": 4.37, "oxygen_bond_angstrom": 1.89, "share_of_its_oxygens_on_Si": 0.22, "share_of_its_oxygens_on_Hf": 0.44}}, "Si_O_Si_bridges": 43, "oxygens_on_one_Si": 10, "O_O_bonds": 0}, "structure_from_the_learned_potentials": {"cell_angstrom": [10.5, 10.5, 29.0], "elements": "Si Si O O Si O O Si O Si Si Si O O O O Si Si O O O O Si O O O O O Si O Si O O O O O Si O Si O Si O O O O O O O O O Si O Si Si Si Si O Si O O O O O Si Si O O O O O O Si O O O O O O Hf O O O O O Hf O O Hf O Hf O O Hf O O O Hf Hf O Hf Hf O O Hf O O O O Hf Hf O Hf Hf Hf O O O O Hf O O O O O O O Hf O Hf Hf O O Hf O O O O Hf Hf Hf O Hf O O Ga Nb O Nb Ga O O O O O Ga O Ga Ga O Ga O O O O O O", "tags": "1001111011100101110100101010010110101001110001111110100011100001001110101122122121122222211111211212222112122221212111122211111121222121212111221111111111111111111111", "positions_angstrom": [[7.433, 4.91, 12.329], [10.06, 7.42, 6.332], [2.42, 7.739, 7.471], [3.681, 8.032, 9.796], [0.689, 0.896, 12.036], [0.758, 3.509, 9.488], [4.839, 3.591, 12.349], [6.4, 3.985, 6.879], [5.771, 9.826, 10.703], [4.141, 9.445, 16.738], [9.023, 2.672, 11.441], [7.18, 6.887, 6.026], [9.618, 8.591, 7.384], [7.868, 9.576, 18.254], [2.889, 2.609, 8.395], [0.843, 9.297, 9.8], [0.926, 4.189, 10.937], [7.878, 4.61, 9.567], [6.654, 5.325, 5.936], [0.557, 5.746, 10.797], [2.307, 5.9, 5.675], [6.117, 7.909, 5.296], [3.908, 4.507, 11.441], [0.992, 3.598, 6.869], [4.355, 4.255, 9.916], [8.722, 7.001, 5.466], [9.776, 7.926, 11.249], [6.251, 1.048, 8.443], [8.091, 9.01, 7.749], [7.138, 0.818, 16.282], [3.432, 8.661, 8.321], [1.726, 0.984, 10.728], [4.225, 4.888, 15.345], [0.709, 1.144, 8.316], [8.684, 3.269, 9.982], [4.889, 4.062, 7.448], [9.58, 6.369, 10.956], [2.571, 5.163, 8.149], [4.986, 8.916, 5.92], [1.938, 7.757, 11.705], [1.557, 0.155, 9.295], [1.093, 1.747, 13.321], [0.806, 8.001, 5.428], [0.138, 6.085, 7.093], [6.625, 2.439, 6.298], [1.032, 8.04, 16.236], [7.068, 1.433, 10.944], [6.815, 4.889, 10.797], [10.325, 3.551, 11.923], [8.781, 5.966, 9.6], [3.497, 7.595, 11.352], [2.778, 10.134, 8.314], [0.69, 8.686, 11.304], [1.266, 2.675, 8.204], [3.678, 4.028, 8.515], [6.469, 0.862, 6.818], [3.996, 6.105, 11.687], [5.392, 9.756, 12.285], [7.846, 3.256, 12.499], [7.447, 4.266, 8.078], [7.717, 10.283, 6.762], [4.834, 8.659, 7.527], [3.55, 8.438, 5.234], [6.771, 0.27, 9.813], [1.484, 5.181, 6.924], [7.299, 7.582, 7.512], [2.37, 4.027, 11.603], [7.868, 9.673, 9.24], [9.641, 1.187, 11.536], [5.354, 0.035, 5.893], [4.319, 8.571, 12.365], [2.321, 7.546, 5.856], [9.588, 2.362, 15.201], [6.99, 4.019, 16.238], [3.665, 4.351, 23.715], [6.11, 7.846, 23.763], [7.83, 0.906, 20.093], [6.43, 6.094, 21.951], [7.546, 0.846, 22.23], [6.582, 5.326, 13.578], [3.709, 6.091, 21.754], [0.164, 2.52, 18.132], [2.596, 7.882, 19.913], [8.963, 9.593, 21.754], [7.547, 4.345, 22.237], [8.917, 7.846, 23.711], [3.664, 0.847, 23.706], [2.298, 7.843, 22.232], [6.105, 0.841, 23.756], [1.322, 4.232, 18.247], [5.128, 0.768, 19.854], [10.394, 4.297, 19.856], [9.285, 9.547, 19.677], [7.872, 6.106, 18.189], [8.911, 0.848, 23.707], [8.027, 2.53, 18.055], [1.243, 7.651, 18.157], [10.211, 6.094, 23.34], [10.359, 7.797, 19.757], [2.298, 4.345, 22.237], [4.963, 9.592, 23.334], [6.428, 2.596, 21.948], [1.183, 9.594, 21.952], [6.634, 4.34, 18.315], [2.677, 2.534, 18.206], [6.109, 4.341, 23.766], [1.041, 0.703, 16.248], [8.957, 2.599, 21.754], [4.96, 6.092, 23.342], [2.295, 0.846, 22.235], [3.708, 2.602, 21.756], [9.279, 6.034, 19.642], [7.55, 7.843, 22.236], [4.053, 2.607, 19.629], [1.179, 6.093, 21.945], [5.969, 2.378, 14.293], [6.826, 8.222, 16.197], [7.844, 7.83, 20.106], [9.297, 2.575, 19.677], [8.915, 4.351, 23.712], [3.711, 9.591, 21.75], [1.178, 2.594, 21.945], [2.585, 0.715, 20.086], [3.91, 7.952, 16.28], [2.596, 4.411, 20.028], [0.175, 5.973, 18.068], [1.34, 0.896, 18.423], [9.076, 9.638, 15.166], [10.21, 9.593, 23.341], [3.975, 6.077, 19.631], [0.86, 7.842, 23.762], [0.854, 0.846, 23.764], [4.96, 2.594, 23.341], [5.375, 6.069, 17.89], [0.858, 4.342, 23.762], [7.836, 4.276, 20.035], [3.667, 7.845, 23.705], [3.983, 9.574, 19.685], [10.209, 2.594, 23.339], [6.713, 7.801, 18.355], [5.133, 4.404, 19.797], [6.647, 0.858, 18.437], [6.434, 9.592, 21.943], [8.957, 6.096, 21.754], [6.054, 2.225, 12.333], [7.242, 9.682, 15.232], [5.155, 7.831, 19.745], [1.063, 2.352, 15.19], [0.142, 9.57, 16.099], [5.338, 9.594, 17.914], [0.646, 9.828, 12.442], [6.601, 9.56, 13.401], [8.775, 5.795, 12.239], [2.741, 6.006, 17.92], [4.047, 6.176, 16.502], [2.961, 2.178, 15.048], [4.411, 1.356, 14.495], [8.064, 2.516, 16.096], [10.383, 0.806, 19.92], [5.79, 4.221, 14.786], [4.668, 10.34, 15.515], [4.774, 0.734, 12.698], [0.191, 9.614, 18.083], [2.925, 9.855, 17.817], [5.503, 2.563, 18.151], [1.231, 3.919, 16.172]]}, "structure_after_r2SCAN": {"cell_angstrom": [10.5, 10.5, 29.0], "elements": "Si Si O O Si O O Si O Si Si Si O O O O Si Si O O O O Si O O O O O Si O Si O O O O O Si O Si O Si O O O O O O O O O Si O Si Si Si Si O Si O O O O O Si Si O O O O O O Si O O O O O O Hf O O O O O Hf O O Hf O Hf O O Hf O O O Hf Hf O Hf Hf O O Hf O O O O Hf Hf O Hf Hf Hf O O O O Hf O O O O O O O Hf O Hf Hf O O Hf O O O O Hf Hf Hf O Hf O O Ga Nb O Nb Ga O O O O O Ga O Ga Ga O Ga O O O O O O", "tags": "1001111011100101110100101010010110101001110001111110100011100001001110101122122121122222211111211212222112122221212111122211111121222121212111221111111111111111111111", "positions_angstrom": [[7.446, 4.825, 12.326], [10.06, 7.42, 6.332], [2.42, 7.739, 7.471], [3.667, 7.964, 9.768], [0.708, 0.833, 11.965], [0.739, 3.497, 9.485], [4.865, 3.472, 12.326], [6.4, 3.985, 6.879], [5.743, 9.724, 10.568], [4.224, 8.973, 16.486], [9.027, 2.612, 11.423], [7.18, 6.887, 6.026], [9.618, 8.591, 7.384], [7.946, 9.065, 17.998], [2.889, 2.609, 8.395], [0.819, 9.27, 9.771], [0.929, 4.131, 10.952], [7.889, 4.56, 9.569], [6.654, 5.325, 5.936], [0.583, 5.696, 10.858], [2.307, 5.9, 5.675], [6.117, 7.909, 5.296], [3.908, 4.403, 11.442], [0.992, 3.598, 6.869], [4.369, 4.205, 9.916], [8.722, 7.001, 5.466], [9.771, 7.873, 11.238], [6.251, 1.048, 8.443], [8.091, 9.01, 7.749], [7.224, 0.323, 16.014], [3.432, 8.661, 8.321], [1.753, 0.934, 10.688], [4.211, 4.399, 15.181], [0.709, 1.144, 8.316], [8.656, 3.189, 9.965], [4.889, 4.062, 7.448], [9.597, 6.306, 10.98], [2.571, 5.163, 8.149], [4.986, 8.916, 5.92], [1.932, 7.726, 11.677], [1.541, 0.126, 9.264], [1.198, 1.718, 13.187], [0.806, 8.001, 5.428], [0.138, 6.085, 7.093], [6.625, 2.439, 6.298], [1.156, 7.525, 16.02], [7.076, 1.32, 10.934], [6.829, 4.845, 10.797], [10.306, 3.502, 11.914], [8.825, 5.89, 9.614], [3.477, 7.494, 11.312], [2.778, 10.134, 8.314], [0.68, 8.64, 11.268], [1.266, 2.675, 8.204], [3.678, 4.028, 8.515], [6.469, 0.862, 6.818], [3.94, 6.0, 11.683], [5.426, 9.589, 12.155], [7.845, 3.17, 12.477], [7.447, 4.266, 8.078], [7.717, 10.283, 6.762], [4.834, 8.659, 7.527], [3.55, 8.438, 5.234], [6.768, 0.214, 9.771], [1.484, 5.181, 6.924], [7.299, 7.582, 7.512], [2.378, 3.908, 11.585], [7.908, 9.664, 9.233], [9.659, 1.133, 11.492], [5.354, 0.035, 5.893], [4.352, 8.423, 12.309], [2.321, 7.546, 5.856], [9.636, 1.92, 15.02], [7.07, 3.602, 16.041], [3.772, 3.817, 23.46], [6.218, 7.312, 23.507], [7.922, 0.382, 19.838], [6.537, 5.56, 21.695], [7.654, 0.312, 21.975], [6.588, 5.194, 13.589], [3.816, 5.557, 21.499], [0.245, 2.016, 17.87], [2.686, 7.37, 19.681], [9.071, 9.059, 21.498], [7.655, 3.811, 21.981], [9.025, 7.312, 23.456], [3.771, 0.313, 23.45], [2.406, 7.309, 21.977], [6.212, 0.307, 23.5], [1.393, 3.736, 18.049], [5.226, 0.25, 19.61], [10.469, 3.777, 19.628], [9.363, 9.031, 19.42], [7.941, 5.594, 17.943], [9.019, 0.314, 23.452], [8.087, 2.018, 17.803], [1.314, 7.137, 17.944], [10.319, 5.56, 23.084], [10.443, 7.285, 19.539], [2.406, 3.811, 21.981], [5.071, 9.058, 23.079], [6.536, 2.062, 21.693], [1.291, 9.06, 21.697], [6.707, 3.835, 18.083], [2.74, 2.024, 17.981], [6.216, 3.807, 23.511], [1.059, 0.206, 16.026], [9.065, 2.065, 21.499], [5.068, 5.558, 23.087], [2.402, 0.312, 21.98], [3.816, 2.068, 21.5], [9.35, 5.525, 19.39], [7.657, 7.309, 21.981], [4.137, 2.086, 19.372], [1.287, 5.559, 21.69], [6.022, 2.071, 14.189], [6.889, 7.743, 15.935], [7.931, 7.308, 19.845], [9.376, 2.055, 19.412], [9.023, 3.817, 23.457], [3.819, 9.057, 21.494], [1.286, 2.06, 21.69], [2.674, 0.189, 19.837], [4.008, 7.487, 16.016], [2.693, 3.9, 19.792], [0.239, 5.469, 17.848], [1.41, 0.378, 18.171], [9.192, 9.093, 14.914], [10.318, 9.059, 23.086], [4.074, 5.572, 19.388], [0.968, 7.308, 23.507], [0.962, 0.312, 23.508], [5.068, 2.06, 23.086], [5.436, 5.568, 17.643], [0.966, 3.808, 23.507], [7.922, 3.749, 19.787], [3.775, 7.311, 23.449], [4.07, 9.069, 19.432], [10.317, 2.06, 23.084], [6.789, 7.288, 18.079], [5.216, 3.888, 19.55], [6.729, 0.343, 18.185], [6.542, 9.058, 21.687], [9.065, 5.562, 21.498], [6.025, 2.056, 12.264], [7.37, 9.197, 14.985], [5.248, 7.328, 19.489], [1.105, 1.969, 15.085], [0.265, 9.052, 15.841], [5.414, 9.096, 17.668], [0.645, 9.781, 12.412], [6.69, 9.327, 13.182], [8.77, 5.74, 12.256], [2.806, 5.526, 17.715], [4.059, 5.726, 16.285], [2.997, 1.695, 15.056], [4.482, 1.007, 14.429], [8.074, 2.058, 15.834], [10.468, 0.291, 19.665], [5.833, 3.915, 14.639], [4.741, 9.905, 15.296], [4.783, 0.54, 12.593], [0.27, 9.081, 17.849], [3.008, 9.366, 17.57], [5.568, 2.042, 17.894], [1.289, 3.563, 15.994]]}, "run_times": ["melt and quench of 2 cells with the learned potential PET-MAD, 64 runs (166 atoms): 2,062 to 4,913 s each on 4 vCPUs (AMD EPYC, Intel Xeon).", "r²SCAN relaxation, 128 runs (166 atoms): 105 to 1,262 s each on 16 vCPUs (AMD EPYC, Intel Xeon).", "HSE06 single point, 4 runs (166 atoms): 441 to 734 s each on 16 vCPUs (AMD EPYC)."]}